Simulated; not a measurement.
{"reaction": "AlH2(OEt) → AlH + EtOH", "what": "Reductive elimination of H–OEt from ethoxodihydridoaluminium, in the gas", "ligands": {"OEt": "ethoxo"}, "about": "Each species is calculated as one uncharged molecule in vacuum, in its lowest form found, whatever its form in a real solid, liquid or vapour. Molecules are chosen to fill series, and some have never been made.", "series": ["Reductive elimination of H–OEt from MH2(OEt), in the gas", "Reductive elimination of H–X from AlH2X, in the gas"], "method": {"program": "The DFT code, in Gaussian basis sets, with all electrons and scalar relativity (X2C).", "structures": "Shapes, conformers and spins were searched with the learned potential OrbMol-v2. The lowest few of each spin were then relaxed in PBE0-D3(BJ), which also gave the harmonic vibrations. That used x2c-TZVPPall on C and H, and the energies' basis on other atoms.", "energies": "Single points on those structures, each with a search for lower electronic states, in x2c-TZVPPall (quadruple zeta from K on) with added diffuse functions, and with no counterpoise correction. Open shells are unrestricted, and so is a singlet where that lowers it. Each species has the spin that is lowest in ωB97M-V, which is the main method. ωB97M(2) is a double hybrid.", "CCSD(T)": "On restricted Hartree–Fock orbitals, in x2c-TZVPPall, plus MP2's change on going to x2c-QZVPPall with added diffuse functions. Hf to Hg instead have cc-pwCVTZ-PP and cc-pwCVQZ-PP, with core potentials. The valence is correlated, with any shells just under it, and the rest is frozen. It isn't extrapolated to a complete basis.", "thermal_terms": "An ideal gas at 1 bar, of rigid rotors with PBE0-D3(BJ)'s unscaled harmonic vibrations. The entropy of modes under about 100 cm⁻¹ is damped by Grimme's formula. Only one conformer counts, so entropies and free energies of floppy molecules are rough. All the methods share these terms, and the spin–orbit shift.", "charges_and_bond_orders": "Intrinsic charges and spin populations come from the DFT code's own form of intrinsic atomic orbitals, and bond orders are Wiberg–Mayer indices in similar orbitals.", "spin_orbit_coupling": "Only degenerate radicals' first-order lowering is counted, from their PBE0 orbitals, or for a free atom from the DFT code's built-in PBE atom."}, "check_against_measurements": "This reaction counts as unchecked, as the check had too few cases like it. On 16 measured enthalpies of reductive elimination (of H2, CH4, SiH4 or a halogen, mostly from groups 13 and 14), ωB97M-V is off by a mean of 11 kJ/mol (3.7%), and passes the marks that were set beforehand.", "check_of_the_search": "Of 139 random reactions that were searched again, with 2.5 times the effort and other random starts, 0 of 263 species and 2 of 32 saddles came out over 4 kJ/mol lower. The largest fall in a barrier was 41 kJ/mol (13%). The reaction enthalpies moved by a mean of 0.1 kJ/mol (0.04%). That leaves out 1 whose repeat hadn't ended.", "products_less_reactants": {"enthalpy_at_298_K_kJ_per_mol": {"ωB97M-V": 248.3, "PBE0-D3(BJ)": 250.4, "r²SCAN-D4": 274.9, "ωB97M(2)": 250.5, "CCSD(T)": 251.1}, "agreement": "The 5 values agree on its sign. They span 27 kJ/mol, or 11% of ωB97M-V's.", "its_parts_kJ_per_mol": {"ωB97M-V electronic energy": 244.8, "spin–orbit shift": 0.0, "PBE0-D3(BJ) zero-point energy": 0.3, "heating to 298 K": 3.1}, "PBE0-D3(BJ)_entropy_at_298_K_J_per_mol_K": 129, "ωB97M-V_Gibbs_energy_at_1_bar_kJ_per_mol": {"298 K": 210, "500 K": 183, "700 K": 156}, "D3(BJ)_dispersion's_part_of_PBE0's_value_kJ_per_mol": 4.6}, "barrier": {"path": "One step, in the reactant's spin, in which a hydrogen moves from the centre to the ligand, which leaves. No other mechanism was searched, and one may be faster.", "search": "It's the lowest found in 24 tries with the learned potential OrbMol-v2, refined in PBE0-D3(BJ). It was followed downhill to both sides in PBE0-D3(BJ) too.", "check_against_measurements": "This reaction counts as unchecked, as the check had too few cases like it. A check on 9 measured activation energies (of β-hydride elimination from alkyls of B, Al and Ga, and of the decay of SiH4, Si2H6 and GeH4) missed its marks, as only 5 gave a saddle in PBE0. With ωB97M-V added for such saddles, 9 of the same cases give one, and ωB97M-V is off by a mean of 10 kJ/mol (6.3%), and most on Si2H6, whose saddle lies under its products. Its changes between like molecules are 83% off, and too few are clear for a verdict.", "from_the_separate_reactants_to_the_saddle_without_tunnelling": {"enthalpy_at_298_K_kJ_per_mol": {"ωB97M-V": 296.0, "PBE0-D3(BJ)": 280.7, "r²SCAN-D4": 279.8, "ωB97M(2)": 300.1, "CCSD(T)": 296.3}, "agreement": "The 5 values agree on its sign. They span 20 kJ/mol, or 7% of ωB97M-V's.", "its_parts_kJ_per_mol": {"ωB97M-V electronic energy": 304.9, "spin–orbit shift": 0.0, "PBE0-D3(BJ) zero-point energy": -9.1, "heating to 298 K": 0.2}, "PBE0-D3(BJ)_entropy_at_298_K_J_per_mol_K": 3, "ωB97M-V_Gibbs_energy_at_1_bar_kJ_per_mol": {"298 K": 295, "500 K": 295, "700 K": 295}, "D3(BJ)_dispersion's_part_of_PBE0's_value_kJ_per_mol": -0.9}, "saddle_in_PBE0-D3(BJ)": {"imaginary_wavenumber_cm⁻¹": 1510, "breaking": [{"bond": "Al–H", "length_Å": 1.725, "order": 0.61}, {"bond": "Al–O", "length_Å": 1.834, "order": 0.72}], "forming": [{"bond": "O–H", "length_Å": 1.302, "order": 0.34}], "moving_hydrogen's_intrinsic_charge_e": 0.17, "centre's_intrinsic_charge_e": 0.45, "atoms_Å": "Al 0.000 0.000 0.000; H 0.812 -1.003 0.980; H -0.106 1.456 -0.918; C 3.444 0.648 -0.636; C 2.388 1.617 -1.104; O 1.098 0.988 -1.087; H 4.421 1.135 -0.614; H 3.505 -0.213 -1.304; H 3.223 0.283 0.370; H 2.582 1.951 -2.125; H 2.356 2.500 -0.459"}}, "rates": {"method": "Transition-state theory for this one path, with no tunnelling or recrossing. It's capped where the step or its reverse would outrun the collisions of hard spheres 5 Å across. It's the forward rate alone, in the high-pressure limit, so a small molecule at a reactor's pressure can be far slower, and a surface far faster. The rates aren't checked against measurements, and an error of 10 kJ/mol changes one 8-fold at 300 °C. The methods share their entropies, whose error can be tenfold too, and isn't in the spread.", "200 °C": {"log10_of_the_rate_per_s": {"ωB97M-V": -19.6, "PBE0-D3(BJ)": -17.9, "r²SCAN-D4": -17.8, "ωB97M(2)": -20.0, "CCSD(T)": -19.6}, "spread_across_methods_in_powers_of_ten": 2.2, "in_ωB97M-V": {"set_by": "the saddle", "ΔH_kJ_per_mol": 296, "log10_of_the_prefactor_of_exp(−ΔH/RT)_per_s": 13.1}}, "300 °C": {"log10_of_the_rate_per_s": {"ωB97M-V": -13.8, "PBE0-D3(BJ)": -12.4, "r²SCAN-D4": -12.3, "ωB97M(2)": -14.2, "CCSD(T)": -13.8}, "spread_across_methods_in_powers_of_ten": 1.9, "in_ωB97M-V": {"set_by": "the saddle", "ΔH_kJ_per_mol": 296, "log10_of_the_prefactor_of_exp(−ΔH/RT)_per_s": 13.1}}, "400 °C": {"log10_of_the_rate_per_s": {"ωB97M-V": -9.7, "PBE0-D3(BJ)": -8.5, "r²SCAN-D4": -8.5, "ωB97M(2)": -10.0, "CCSD(T)": -9.8}, "spread_across_methods_in_powers_of_ten": 1.6, "in_ωB97M-V": {"set_by": "the saddle", "ΔH_kJ_per_mol": 295, "log10_of_the_prefactor_of_exp(−ΔH/RT)_per_s": 13.2}}}, "species": [{"species": "AlH2(OEt)", "name": "ethoxodihydridoaluminium", "formula": "C2H7AlO", "spin": "singlet", "starts_relaxed": {"by the learned potential": 32, "by DFT, until clearly higher": 2}, "in_PBE0-D3(BJ)": {"bonds_to_the_centre": [{"ligand": "H", "count": 2, "distances_Å": {"Al–H": 1.584}, "bond_order": 0.89, "relaxed_force_constant_N_per_m": 211, "ligand's_intrinsic_charge_e": -0.25}, {"ligand": "OEt", "count": 1, "distances_Å": {"Al–O": 1.687}, "bond_order": 0.84, "relaxed_force_constant_N_per_m": 406, "ligand's_intrinsic_charge_e": -0.48}], "angles_degrees": {"H–Al–H": [125], "H–Al–O": [116, 119]}, "centre's_charge_e": {"intrinsic": 0.97, "Bader": 2.31}, "dipole_moment_D": 0.91, "highest_filled_level_eV": -8.04, "orbital_gap_eV": 6.99, "zero_point_energy_kJ_per_mol": 219.9, "entropy_at_298_K_J_per_mol_K": 329, "strongest_harmonic_infrared_bands_[cm⁻¹,km/mol]": [[610, 222], [780, 263], [1200, 204], [1921, 146], [1958, 184]], "atoms_Å": "Al 0.000 0.000 0.000; H -0.063 0.117 1.578; H -1.121 -0.637 -0.905; C 3.749 0.368 -0.687; C 2.540 1.209 -0.346; O 1.360 0.599 -0.799; H 4.667 0.870 -0.373; H 3.799 0.194 -1.763; H 3.701 -0.601 -0.186; H 2.626 2.192 -0.824; H 2.501 1.384 0.739"}}, {"species": "AlH", "name": "aluminium monohydride", "formula": "HAl", "spin": "singlet", "spins_tried": ["singlet", "triplet"], "starts_relaxed": {"by the learned potential": 14, "by DFT, until clearly higher": 2}, "in_PBE0-D3(BJ)": {"bonds_to_the_centre": [{"ligand": "H", "count": 1, "distances_Å": {"Al–H": 1.665}, "bond_order": 0.94, "relaxed_force_constant_N_per_m": 153, "ligand's_intrinsic_charge_e": -0.26}], "centre's_charge_e": {"intrinsic": 0.26, "Bader": 0.78}, "dipole_moment_D": 0.12, "highest_filled_level_eV": -5.83, "orbital_gap_eV": 4.01, "zero_point_energy_kJ_per_mol": 9.8, "entropy_at_298_K_J_per_mol_K": 188, "strongest_harmonic_infrared_bands_[cm⁻¹,km/mol]": [[1635, 704]], "atoms_Å": "Al 0.000 0.000 0.000; H -1.273 0.524 0.938"}}, {"species": "EtOH", "name": "ethanol", "formula": "C2H6O", "smiles": "CCO", "spin": "singlet"}], "run_times": ["search over shapes, conformers and spins, with the learned potential OrbMol-v2, 3 runs (2 to 11 atoms): 13 to 68 s each on 4 vCPUs (AMD EPYC, Intel Xeon).", "PBE0-D3(BJ) relaxations and vibrations, in the DFT code, 3 runs (2 to 11 atoms): 13 to 78 s each on 4 vCPUs (AMD EPYC).", "single points in four functionals, with PBE0's charges and bond orders, in the DFT code, 4 runs (2 to 11 atoms): 17 to 86 s each on 4 vCPUs (AMD EPYC).", "CCSD(T) in a triple-zeta basis, and MP2 in a quadruple-zeta one, in the DFT code, 3 runs (9 to 11 atoms): 7 to 38 s each on 8 vCPUs (AMD EPYC).", "CCSD(T) in a triple-zeta basis, and MP2 in a quadruple-zeta one, in the DFT code (2 atoms): 6 s on 4 vCPUs (AMD EPYC).", "search for the saddle point, with the learned potential OrbMol-v2 (11 atoms): 74 s on 4 vCPUs (Intel Xeon).", "PBE0-D3(BJ) saddle search and vibrations, in the DFT code (11 atoms): 158 s on 4 vCPUs (AMD EPYC)."]}